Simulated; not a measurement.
{"material": "amorphous Al₅₂Hf₂₄Zr₁₆Ti₈ oxide", "nominal_atomic_percent": {"Al": 18.98, "Hf": 8.76, "O": 63.5, "Ti": 2.92, "Zr": 5.84}, "how_its_cells_were_made": "The learned potential PET-MAD-S 1.6 cooled 6 melts of about 102 atoms (starting temperature 3500 to 4500 K) at 77 to 98 K/ps, with its pressure corrected to DFT's, to 45% of their starting temperature, and then to 300 K in a few ps. VASP, in r²SCAN+rVV10 without spin, then relaxed each glass's atoms and volume at 0 K. Springs kept the hot anions from pairing. So fast a quench leaves more disorder than a real glass has, and the composition may really crystallise or unmix.", "cell": "Number 3 of 6. One cell's values scatter about the glass's.", "atoms_in_the_cell": {"Al": 20, "Hf": 9, "O": 66, "Ti": 3, "Zr": 6}, "structure": {"method": "A learned potential's quench, last relaxed in r²SCAN+rVV10 by our DFT code.", "cubic_cell_side_angstrom": 10.615, "positions_angstrom": {"Al": [[0.57, 5.6, 4.84], [8.08, 4.41, 8.98], [2.28, 1.65, 9.83], [5.44, 4.99, 6.01], [6.4, 8.45, 0.91], [9.11, 6.77, 6.84], [9.01, 6.85, 10.34], [3.61, 6.25, 4.04], [1.44, 7.56, 9.5], [5.39, 2.96, 9.87], [3.12, 4.06, 1.05], [6.64, 0.4, 4.95], [6.97, 2.89, 6.01], [7.89, 4.79, 3.86], [3.67, 7.15, 0.76], [4.56, 8.96, 5.74], [2.1, 2.78, 4.08], [2.04, 8.06, 5.86], [6.11, 0.28, 7.98], [9.23, 8.72, 2.09]], "Hf": [[3.8, 2.08, 6.93], [6.6, 5.18, 1.24], [6.7, 7.72, 8.12], [4.95, 0.53, 0.58], [3.67, 9.97, 3.09], [0.9, 4.36, 7.75], [6.87, 7.96, 4.23], [10.44, 3.36, 0.07], [3.47, 9.7, 8.48]], "O": [[10.58, 2.75, 6.84], [8.72, 2.7, 9.66], [5.54, 9.37, 8.82], [7.49, 8.57, 2.36], [9.62, 4.53, 4.17], [3.68, 2.69, 10.51], [6.68, 10.18, 0.59], [5.18, 1.64, 8.69], [4.54, 9.08, 1.5], [3.01, 6.44, 2.39], [5.32, 6.14, 7.37], [3.4, 5.43, 10.54], [2.52, 1.06, 8.11], [1.15, 1.73, 0.63], [0.45, 6.67, 3.47], [3.04, 4.03, 7.62], [7.06, 4.67, 5.39], [1.27, 3.09, 9.3], [8.65, 7.42, 5.17], [9.41, 2.12, 1.44], [1.06, 4.69, 1.16], [6.97, 1.0, 6.6], [7.99, 6.04, 8.05], [6.36, 2.01, 0.4], [7.48, 7.79, 10.17], [4.88, 4.19, 1.54], [1.33, 4.01, 5.06], [0.58, 1.84, 3.85], [7.83, 3.33, 7.53], [7.9, 9.84, 4.64], [3.24, 0.09, 10.27], [10.03, 4.7, 9.05], [8.56, 2.27, 5.27], [7.22, 6.22, 3.08], [2.25, 6.44, 5.19], [6.2, 2.01, 4.49], [2.91, 9.18, 4.78], [4.55, 1.11, 2.43], [3.37, 1.99, 4.97], [4.89, 7.39, 4.5], [9.49, 10.12, 1.05], [4.55, 10.61, 6.82], [1.74, 6.21, 8.37], [5.49, 6.87, 0.97], [7.01, 3.77, 2.71], [10.26, 7.61, 9.34], [1.53, 9.12, 8.69], [6.24, 8.47, 6.33], [9.82, 7.25, 1.29], [5.34, 3.35, 6.65], [3.41, 8.22, 6.98], [10.43, 5.69, 6.46], [8.39, 5.22, 0.18], [7.69, 0.33, 8.83], [10.11, 0.59, 9.1], [1.81, 7.6, 0.61], [6.23, 4.46, 9.7], [4.47, 4.76, 4.5], [2.89, 3.31, 2.65], [0.37, 8.4, 6.28], [10.16, 9.43, 3.47], [3.63, 7.72, 9.56], [8.56, 8.38, 7.51], [1.97, 10.4, 2.35], [9.74, 10.61, 6.48], [5.42, 9.88, 4.35]], "Ti": [[0.97, 6.43, 1.82], [10.16, 2.93, 5.01], [9.56, 9.24, 5.19]], "Zr": [[10.23, 9.46, 8.19], [8.93, 1.62, 7.65], [3.69, 5.8, 8.59], [0.24, 0.69, 2.1], [5.0, 3.06, 3.26], [8.21, 0.94, 0.11]]}}, "density": {"method": "The volume that VASP's r²SCAN+rVV10 gave after the learned potential's quench.", "known_error": "It was 4% from the measured density (root mean square) in 45 oxide glasses and dense films.", "g_per_cm3": 5.4}, "thermal_conductivity": {"method": "Calculated by the harmonic theory of Allen and Feldman, in r²SCAN+rVV10 without spin, by our plane-wave PAW DFT code. That relaxed the cell's atoms again at its volume, to 0.003 eV/Å, and found its force constants by perturbation theory, at 500 eV and Γ. They were interpolated to 4×4×4 wavevectors, with the long-ranged forces of the Born charges. A mode's diffusivity sums its couplings to the others by the heat flux, and we gave that sum's delta function a Gaussian's standard deviation of 1.3 meV, which is four spacings of the lower half of the modes. The modes have Bose–Einstein statistics, and the structure is frozen at every temperature. Anharmonicity, the long free paths of sound waves, any electrons' heat and a film's interfaces are left out.", "known_error": "It usually reads low, and it failed its check on films. For about 55 bulk oxide glasses at room temperature, it gave a median 0.8 of the measured value, and 0.65 to 1.1 for eight in ten. About a quarter of those were measured as diffusivities, which we multiplied by our own heat capacities. For 19 oxide and nitride films the median was 0.8 too, but that range was 0.5 to 1.6, and it predicted the changes between one laboratory's films no better than assuming none. In–Zn and In–Ga–Zn oxides read 0.45 to 0.75, and no oxide of Hf or Zr could be checked. Other temperatures are nearly unchecked, and the cold values can be much lower still, as Si₃N₄'s was at 100 K.", "at_300_k_w_per_m_k": 1.0, "along_x_y_and_z_at_300_k_w_per_m_k": [1.11, 0.961, 0.928], "by_temperature_w_per_m_k": {"100 K": 0.423, "150 K": 0.629, "200 K": 0.79, "250 K": 0.911, "300 K": 1.0, "400 K": 1.12, "500 K": 1.18, "600 K": 1.22}}, "dielectric_response": {"method": "Perturbation theory in r²SCAN+rVV10 by our DFT code, on a shifted 2×2×2 mesh, with the ions' part from the harmonic modes at Γ. One soft mode can dominate that part in a cell.", "known_error": "These weren't themselves checked against measurements. In 356 oxide cells both constants were a median 2% above those of a method in VASP, whose static constant erred by about 25% against measured oxides. That one was 1.6 to 1.8 times too high for five of nine films with much La or Zr, and only 0.4 to 0.6 of the four highest measured constants, those of Nb₂O₅, SrTa₂O₆, LaLuO₃ and a bismuth borate.", "electronic_dielectric_constant": 3.74, "static_dielectric_constant": 15.4, "mean_born_charges_e": {"Al": 2.98, "Hf": 4.8, "O": -2.19, "Ti": 4.23, "Zr": 4.84}}, "run_times": ["r²SCAN+rVV10 relaxation, perturbation theory with a field and Allen–Feldman sums in our DFT code (104 atoms): 526 s on 16 vCPUs (AMD EPYC)."]}